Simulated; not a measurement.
{"formula": "Sr2Cu2TeO6Br2", "space_group": "P2_1/c", "property": "magnetic ordering temperature, exchange couplings and magnons", "method": {"name": "r²SCAN linear response, with a classical Monte Carlo", "program": "The DFT code and UppASD 6.0.2"}, "notes": ["The spins are turned slightly, with all the electrons free to relax, and the energy is mapped on E = −Σ J e·e over pairs of unit vectors, so a positive J favours parallel spins.", "The magnons are from linear spin-wave theory without anisotropy.", "The response leaves out the U with which the crystal was relaxed.", "The Curie–Weiss temperature is much rougher than an ordering temperature, and can have the wrong sign where couplings compete.", "A coupling's neighbours are the number of such pairs that an atom of its first site has, on average.", "With the same couplings, quantum spins S would have mean-field and Curie–Weiss temperatures (S + 1)/S times as large as these classical ones.", "The values leave out spin–orbit coupling.", "The remaining notes are on the crystal's structure and ground state.", "In our tests on ten oxides and oxychlorides of divalent Cu, the gap in r²SCAN with a U missed measured ones by 0.4 eV on average, and was from 1.0 too narrow to 0.4 too wide.", "r²SCAN+U can choose the wrong magnetic order, or give one to a crystal that really has none."], "caution": "Some of these results are doubtful; see the notes after them.", "structure": {"cell": {"a": 9.47, "b": 5.205, "c": 9.401, "beta": 95.13}, "sites": [["Sr", "4e", 0.276, 0.103, 0.6824], ["Cu", "4e", 0.0801, 0.5159, 0.865], ["Te", "2a", 0, 0, 0], ["Br", "4e", 0.3874, 0.6126, 0.8368], ["O", "4e", 0.0342, 0.164, 0.1861], ["O", "4e", 0.1159, 0.7032, 0.0461], ["O", "4e", 0.1623, 0.1877, 0.9421]], "relaxed_in": "r²SCAN+U (U = 3 eV on Cu)", "starting_structure": "a measured one from the Crystallography Open Database"}, "values": {"neel_temperature_K": 52, "mean_field_temperature_K": 144, "curie_weiss_temperature_K": -133, "model_keeps_the_order": true, "magnon_bandwidth_meV": 82, "fastest_magnon_speed_km_per_s": 28, "slowest_magnon_speed_km_per_s": 0.19, "mean_spins_with_what_they_induce_μB": {"Cu": 0.91}, "chief_couplings": [{"pair": "Cu–Cu", "distance_Å": 3.08, "neighbours": 1, "spins": "opposed", "J_meV": -1.4}, {"pair": "Cu–Cu", "distance_Å": 3.63, "neighbours": 2, "spins": "opposed", "J_meV": -12.8}, {"pair": "Cu–Cu", "distance_Å": 5.29, "neighbours": 2, "spins": "parallel", "J_meV": 0.27}, {"pair": "Cu–Cu", "distance_Å": 5.46, "neighbours": 2, "spins": "parallel", "J_meV": 0.25}, {"pair": "Cu–Cu", "distance_Å": 5.9, "neighbours": 1, "spins": "opposed", "J_meV": -9.3}, {"pair": "Cu–Cu", "distance_Å": 6.19, "neighbours": 1, "spins": "opposed", "J_meV": 0.7}]}, "ground_state": {"method": "r²SCAN+U", "program": "dft", "energy_above_hull_meV_per_atom": 0, "magnetic_order": "antiferromagnetic"}, "notes_on_the_results": {"notes": ["In this calculation it is an insulator.", "All of one atom's couplings add up to: Cu +37.2 meV. In such a sum each counts as positive where it favours this order. The model fades them out between 7 and 14 Å, and each sum is of the faded ones, though the chief couplings are given whole. In the model, parallel spins lie 36 meV per spin above this order, with the structure held.", "In the model this order is stable against every small turn, so no spiral, canting or other order lies lower.", "In one direction its order has next to no stiffness, since its layers or chains are hardly coupled or since couplings cancel, and a lone layer or chain of such spins never quite orders. So the Monte Carlo's figure is only an estimate: the temperature at which the order spreads across the finite sample that was simulated, or across one of its layers. Whether and where the real crystal orders would depend on its anisotropy and on quantum fluctuations, which are left out.", "The response is on a k-mesh of 48 points, with a smearing of 0.05 eV.", "On Cu, r²SCAN's magnons are probably too high, as Sr₂CuO₂Cl₂'s are by nearly half."]}, "run_times": {"this_property": ["r²SCAN single point (26 atoms, 36 k-points, spin-polarised, light settings): 28 s on 16 vCPUs (AMD EPYC).", "r²SCAN single point with exchange couplings (26 atoms, 48 k-points, spin-polarised): 6.5 min on 16 vCPUs (Intel Xeon).", "UppASD, classical Heisenberg Monte Carlo temperature scan with the model's ground state and spin waves (4 spins and 216 couplings per cell, supercells of some thousands of spins): 2.1 min on 2 vCPUs (AMD EPYC).", "Together these used 1.9 vCPU-hours."]}}